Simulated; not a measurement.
{"formula": "Li2O2", "space_group": "P-62m", "property": "Pockels effect", "method": {"name": "r²SCAN perturbation theory for χ⁽²⁾, the Raman tensors, the Born charges and the vibrations at Γ, in a clamped cell at 0 K and at low optical frequency", "program": "The DFT code, with our own scripts for combining those by Veithen, Gonze and Ghosez's formula", "known_error": "In our tests on ten bulk crystals with gaps over 1.5 eV in r²SCAN, a main entry was typically 16% from the measured one and 0.6 to 1.3 times it, but three or four times off against films of AlN and GaN, and other entries were rougher."}, "notes": ["r is in Voigt's notation, with x along a and z along c. Symmetry gives the entries that aren't listed, and all change sign in the inverted crystal.", "Each largest value is over all polarisations of the light and directions of the field. The field's sense, which isn't given, is the one that makes r positive, and its parts' signs follow that.", "A field E changes the refractive index n by −n³rE/2.", "The remaining notes are on the crystal's structure and ground state.", "The gap in r²SCAN is typically 20 to 30% too narrow, by our tests."], "caution": "The crystal's structure or ground state is in some doubt; see the notes after the results.", "values": {"largest_r_pm_per_V": 0.5, "largest_n3r_pm_per_V": 1.83, "largest_n3r_over_the_permittivity_along_the_field_pm_per_V": 0.27, "of_the_largest_r": {"light_polarised": "along a", "field": "along a", "electrons_part_pm_per_V": 0.27, "ions_part_pm_per_V": 0.23, "clamped_permittivity_along_the_field": 6.78, "vibrations_that_give_most": [{"frequency_cm-1": 358, "part_pm_per_V": 0.14, "kinetic_energy": "75% on O and 25% on Li"}, {"frequency_cm-1": 337, "part_pm_per_V": 0.09, "kinetic_energy": "68% on Li and 32% on O"}, {"frequency_cm-1": 424, "part_pm_per_V": 0.05, "kinetic_energy": "93% on Li"}]}, "r_pm_per_V": {"r11": 0.5}, "electrons_parts_pm_per_V": {"r11": 0.27}, "ions_parts_pm_per_V": {"r11": 0.23}, "refractive_indices_for_light_polarised": {"across c": 1.547, "along c": 1.853}}, "structure": {"cell": {"a": 5.306, "c": 3.953}, "sites": [["Li", "3f", 0.311, 0, 0], ["Li", "3g", 0.6449, 0, 0.5], ["O", "2e", 0, 0, 0.3097], ["O", "4h", "1/3", "2/3", 0.1917]], "relaxed_in": "r²SCAN", "starting_structure": "a guess, made by putting other elements into another crystal's structure, and relaxing or resizing it with learned potentials"}, "ground_state": {"method": "r²SCAN", "program": "dft", "energy_above_hull_meV_per_atom": 14, "magnetic_order": "none"}, "notes_on_the_results": {"notes": ["The electrons' response keeps r²SCAN's own gap, which is about 2.6 eV on its k-mesh, though a mesh can miss the band edges. The cell is clamped, as above its acoustic resonances, so the part that a piezoelectric strain adds is left out.", "The product n³r is largest for about the same light and field as r.", "The ratio of n³r to the clamped permittivity along the field is largest for about the same light and field as r.", "The remaining notes are on the crystal's structure and ground state.", "The crystal lies 14 meV per atom above another structure of this formula, one from the Materials Project in space group P6_3/mmc."]}, "run_times": {"this_property": ["r²SCAN DFPT Raman tensors and χ⁽²⁾ with their ground state (12 atoms, 36 k-points, 288-point k-mesh for the density and further k-points of its own for the field's response): 35 s on 16 vCPUs (AMD EPYC).", "r²SCAN DFPT Γ-point phonons, permittivity and Born charges with their ground state (12 atoms, 150 k-points, further k-points of its own for the field's response): 25 s on 16 vCPUs (AMD EPYC).", "Together these used 16 vCPU-minutes."]}}